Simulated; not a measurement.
{"formula": "Co4AgGa5", "space_group": "P4/mmm", "property": "electric field gradients and quadrupole couplings", "method": {"name": "r²SCAN", "program": "dft", "known_error": "In our tests on 74 crystals, none a known magnet or with a U, 83 quadrupole couplings lay typically 10% from the measured ones, but small ones can be far off, and in four salts with nearly degenerate d orbitals Fe's Mössbauer splittings were mostly 1.6 to 3 times too large."}, "notes": ["The gradients are for atoms at rest. Vzz is the tensor's principal value of largest size. A coupling is the size of eQVzz/h, for the isotope's tabulated quadrupole moment Q (Stone, IAEA, INDC(NDS)-0833, 2021). A site's number counts its element's sites in the structure's order.", "The gradients are those of the magnetic state, whose order, uneven filling of the orbitals or slight distortion can give a site a gradient or an asymmetry that the structure's symmetry forbids. Where it makes a site's atoms differ, the largest is given. An NQR line leaves out the hyperfine field of that order, which would split it.", "The remaining notes are on the crystal's structure and ground state.", "r²SCAN puts the magnetic metals Cr, Fe and Co too low in energy beside many of their compounds, so one that has been made can seem unstable, most of all where that element is among its competing phases.", "r²SCAN can give a metal moments that are too large, or that the real one lacks, and can choose the wrong order."], "caution": "Some of these results are doubtful; see the notes after them.", "values": {"sites": {"Co1": {"Vzz_1e21_V_per_m2": -0.48, "asymmetry": 0.0, "isotope": "59Co", "quadrupole_coupling_size_MHz": 4.83, "highest_NQR_line_MHz": 1.03}, "Co2": {"Vzz_1e21_V_per_m2": -1.69, "asymmetry": 0.0, "isotope": "59Co", "quadrupole_coupling_size_MHz": 17.1, "highest_NQR_line_MHz": 3.67}, "Ag": {"Vzz_1e21_V_per_m2": 3.26, "asymmetry": 0.0}, "Ga1": {"Vzz_1e21_V_per_m2": 0.69, "asymmetry": 0.0, "Vzz_axis": "along c", "isotope": "69Ga", "quadrupole_coupling_size_MHz": 2.85, "highest_NQR_line_MHz": 1.42}, "Ga2": {"Vzz_1e21_V_per_m2": 2.85, "asymmetry": 0.0, "Vzz_axis": "along c", "isotope": "69Ga", "quadrupole_coupling_size_MHz": 11.8, "highest_NQR_line_MHz": 5.9}, "Ga3": {"Vzz_1e21_V_per_m2": 1.01, "asymmetry": 0.0, "Vzz_axis": "along c", "isotope": "69Ga", "quadrupole_coupling_size_MHz": 4.19, "highest_NQR_line_MHz": 2.09}}}, "structure": {"cell": {"a": 2.876, "c": 15.303}, "sites": [["Co", "2g", 0, 0, 0.2223], ["Co", "2g", 0, 0, 0.4082], ["Ag", "1a", 0, 0, 0], ["Ga", "1d", 0.5, 0.5, 0.5], ["Ga", "2h", 0.5, 0.5, 0.1322], ["Ga", "2h", 0.5, 0.5, 0.3159]], "relaxed_in": "r²SCAN", "starting_structure": "a calculated one from the Alexandria database"}, "ground_state": {"method": "r²SCAN", "program": "dft", "energy_above_hull_meV_per_atom": 57, "magnetic_order": "antiferromagnetic"}, "notes_on_the_results": {"notes": ["By Löwdin's projections, Ga1's p orbital along the axis of Vzz holds 0.80 electrons, and the two across it 0.82 each on average; Ga2's p orbital along the axis of Vzz holds 0.83 electrons, and the two across it 0.80 each on average; Ga3's p orbital along the axis of Vzz holds 0.79 electrons, and the two across it 0.82 each on average. These counts move charge from anions to cations, so they compare only between sites with like neighbours, and to about 0.03 electron. In our tests an imbalance of under 0.2 electron followed the gradient poorly.", "At Co1, Co2 and Ag, a coarser mesh of k-points may change the gradient by up to a quarter, or by 0.04 × 10²¹ V/m² where it is small."]}, "run_times": {"this_property": ["r²SCAN single point with electric field gradients, 2 runs (10 atoms, spin-polarised): 2.3 min (1,452 k-points) and 6.0 min (3,136 k-points) on 16 vCPUs (Intel Xeon).", "r²SCAN single point (10 atoms, 784 k-points, spin-polarised): 2.0 min on 16 vCPUs (Intel Xeon).", "Together these used 2.7 vCPU-hours."]}}